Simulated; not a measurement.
{"formula": "Tb2Te4O11", "space_group": "C2/c", "property": "band gap", "method": {"name": "HSE06, without phonons or spin–orbit coupling, but for the values that name the coupling", "program": "our DFT code"}, "notes": ["HSE06's band edges were sought on its k-mesh, at points where the ground state's bands lie at or near their edges, and where its own levels pointed to a narrower gap. So a place that symmetry doesn't fix is usually taken from those bands, and is only rough.", "Real 4f levels can lie within the gap, and absorb light below it.", "Coordinates of k are in the reciprocal axes of the conventional cell.", "The remaining notes are on the crystal's structure and ground state.", "Tb is calculated as trivalent, with its 4f electrons held in the core, so their moment and levels are left out. Its PAW file is pslibrary's, regenerated with an added f projector that was set by agreement with VASP.", "The ground state's values with spin–orbit coupling are our DFT code's without it, plus the changes that VASP finds in r²SCAN, since our DFT code can't add it with our PAW files that hold 4f electrons in the core."], "structure": {"cell": {"a": 12.424, "b": 5.141, "c": 16.164, "beta": 105.66}, "sites": [["Tb", "8f", 0.1183, 0.2478, 0.0365], ["Te", "8f", 0.1208, 0.2213, 0.6987], ["Te", "8f", 0.1291, 0.2192, 0.3743], ["O", "4e", 0, 0.6516, 0.25], ["O", "8f", 0.0239, 0.0836, 0.5961], ["O", "8f", 0.0707, 0.3884, 0.4551], ["O", "8f", 0.1466, 0.4447, 0.1676], ["O", "8f", 0.2079, 0.0444, 0.9461], ["O", "8f", 0.2468, 0.0642, 0.6261]], "relaxed_in": "r²SCAN", "starting_structure": "a measured one from the Crystallography Open Database"}, "values": {"band_gap_eV": 4.63, "gap_type": "indirect", "valence_top_at": "Γ", "conduction_bottom_at": "near k = (1, 0.4, 0)", "least_direct_gap_eV": 4.75, "least_direct_gap_at": "near k = (1, 0.4, 0)", "band_gap_with_spin_orbit_eV": 4.6, "least_direct_gap_with_spin_orbit_eV": 4.72}, "ground_state": {"method": "r²SCAN", "program": "our DFT code", "energy_above_hull_meV_per_atom": 0, "band_gap_eV": 3.81, "band_gap_with_spin_orbit_eV": 3.78, "magnetic_order_without_4f_moments": "none"}, "notes_on_the_results": {"notes": ["The gap with spin–orbit coupling is HSE06's, less the 0.03 eV that the coupling takes from the gap in VASP's r²SCAN on this structure. That is only an estimate. The least direct gap with it is estimated in the same way. The coupling can't be added in our DFT code, since our PAW files with 4f electrons in the core are only scalar-relativistic.", "The remaining notes are on the crystal's structure and ground state.", "Tb's filled 4f level can really lie above the anions' bands, and narrow the gap greatly. Tb₂O₃'s measured optical gap is 3.8 eV (quoted by Gillen et al., arXiv:1208.0503), while in our test HSE06 gave 5.1 with Tb's 4f shell frozen."], "on_the_method": {"known_error": "In our tests on crystals other than halides to which it gave 4 to 6 eV, HSE06 missed 14 measured band gaps by 0.4 eV on average, nearly always too narrow, and 28 edges of absorption by as much, either way."}}, "run_times": {"this_property": ["Our DFT code, HSE06 single point with band energies (34 atoms, 15 k-points, bands at 8 k-points): 7.6 min on 16 vCPUs (AMD EPYC)."]}}